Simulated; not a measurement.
{"formula": "GaAlO3", "space_group": "R32", "property": "core-level shift in X-ray photoemission", "of": {"line": "Ga 2p", "reference": "gallium, in space group 64"}, "method": {"name": "r²SCAN without spin–orbit coupling, with a core electron taken out of one atom in a supercell of 80 atoms, and the valence electrons relaxed (ΔSCF). Our own script subtracts the reference crystal's result", "program": "VASP 6.6.1, with our DFT code and pydefect 0.10.1 for a charged supercell's images", "known_error": "In our tests on 16 lines of oxides with a gap, 11 shifts were 0.4 to 1.5 eV above the measured ones, by 1.1 on average, and the others, which were Ti's and those of the narrow-gap Bi₂O₂Se, were up to 0.8 below them."}, "notes": ["The hole leaves the supercell charged. The screening part includes a correction of +0.66 eV for its periodic images, with the electrons' permittivity of 3.4 to 3.5 that our DFT code gives in r²SCAN.", "Counted from the valence band's top, as the known error's measurements of such crystals are too, a shift tells as much of that top as of the atom's charge. Counted from the Fermi level, as most spectra are, the line would lie higher by up to that top's real distance from the conduction band. The top is r²SCAN's, whose error differs between kinds of state, so a small shift between two crystals with unlike tops may be the functional's.", "A positive shift is a higher binding energy than the reference's. The initial-state part is from the level's depth in the ground state, and the screening part is positive where the hole is screened less well than in the reference. Satellites, vibrations and surfaces are left out.", "The level's depth is from the crystal's own cell, and the screening part from two runs of the supercell with the same settings, with the hole and without. There the hole's atom is a species of its own, and the others may have softer PAW files.", "The reference was calculated at its measured structure.", "The remaining notes are on the crystal's structure and ground state.", "The gap in r²SCAN is typically 20 to 30% too narrow, by our tests."], "structure": {"cell": {"a": 4.876, "c": 13.212}, "sites": [["Ga", "6c", 0, 0, 0.1043], ["Al", "6c", 0, 0, 0.3971], ["O", "9d", 0.3165, 0, 0], ["O", "9e", 0.7055, 0, 0.5]], "relaxed_in": "r²SCAN", "starting_structure": "an ordered model of a disordered alloy, made by putting other elements into a structure from the Materials Project or the Crystallography Open Database and relaxing it with the learned potential PET-OMat"}, "values": {"binding_energy_from_the_valence_band_top_eV": 1115.28, "binding_energy_shift_eV": -1.12, "initial_state_part_eV": -3.44, "screening_part_eV": 2.32, "counted_from": "the valence band's top", "reference_counted_from": "the Fermi level"}, "ground_state": {"method": "r²SCAN", "program": "our DFT code", "energy_above_hull_meV_per_atom": 20, "magnetic_order": "none"}, "run_times": {"this_property": ["Our DFT code, r²SCAN DFPT permittivity and Born charges with their ground state (10 atoms, 100 k-points, further k-points of its own for the field's response): 11 s on 4 vCPUs (AMD EPYC).", "pydefect, image-charge correction: 3 s on 4 vCPUs (AMD EPYC).", "Its runs, timed or not, include those on its reference."]}}